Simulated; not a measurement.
{"formula": "Li2RhF6", "space_group": "P4_2/mnm", "property": "vacancy", "of": {"defect": "Li vacancy", "charge": 0}, "method": {"name": "r²SCAN supercell, relaxed in a fixed cell", "program": "dft", "known_error": "In 25 pure metals the vacancy's energy was 0.3 eV from the measured one on average and up to 1.1 eV off, and five vacancies other than O's in compounds with a gap were 0.2 to 1.1 eV too low; no alloy or metallic compound was checked, and of magnetic compounds only two oxides, whose O vacancies were 0.3 and 0.9 eV too high."}, "notes": ["It is in a ferromagnetic supercell of 90 atoms that repeats every 10.1 Å.", "In the compound the chemical potential of Li is at most its element's, and wherever it is lower, the vacancy costs less by as much.", "This functional tends to spread holes that may really be localised, with a distortion and a deep level, and no starting structure was made to localise a single one.", "Only the neutral defect was calculated, though in a crystal with a gap a charged one may cost less.", "The remaining notes are on the crystal's structure and ground state.", "r²SCAN can choose the wrong magnetic order, or give one to a crystal that really has none."], "caution": "The crystal's structure or ground state is in some doubt; see the notes after the results.", "values": {"formation_energy_with_its_atom_put_in_its_element_eV": 5.87, "the_same_with_no_atom_moved_eV": 6.17, "element_as": "bcc Li (space group Im-3m)", "change_of_net_moment_muB": 1.0}, "structure": {"cell": {"a": 4.609, "c": 9.041}, "sites": [["Li", "4e", 0, 0, 0.3335], ["Rh", "2a", 0, 0, 0], ["F", "4f", 0.2917, 0.2917, 0], ["F", "8j", 0.3042, 0.3042, 0.3401]], "relaxed_in": "r²SCAN", "starting_structure": "a measured one from the Crystallography Open Database"}, "ground_state": {"method": "r²SCAN", "program": "dft", "energy_above_hull_meV_per_atom": 0, "magnetic_order": "ferromagnetic", "kind_of_order_is_decided_in_this_method": false}, "notes_on_the_results": {"notes": ["Relaxing moves the nearest atoms: 6 F by 0.03 to 0.14 Å outwards.", "The crystal's gap in r²SCAN is 0.29 eV, and the vacancy leaves 1.0 holes in the valence band or near it. Electrons or holes crowd the band of so small a cell, and an estimate of that, 0.03 eV, has been taken off the energy.", "The vacancy is set against the supercell relaxed without it, which lies 0.07 eV under the undistorted crystal. A learned potential (PET-OMat) gave DFT its first guess, and found no other low minimum by pushing the atoms around this vacancy.", "The remaining notes are on the crystal's structure and ground state.", "The magnetic order is undecided, since the lowest states are too close to rank with confidence.", "The gap depends on the order: in r²SCAN and on the same k-points, another state, with opposed spins and no net moment, has a gap that is 0.16 eV wider.", "Without a U, the gap in r²SCAN of a compound with moments on an open d shell can be several times too narrow.", "The ground state leaves out spin–orbit coupling, which is strong on Rh, and can change or remove the moments, and with them the order and any gap."]}, "run_times": {"this_property": ["The learned potential PET-OMat, relaxations of a supercell with a vacancy (89 atoms, 1 defect position): 90 s on 16 vCPUs (AMD EPYC).", "r²SCAN relaxation in a fixed cell, 2 runs (18 k-points, spin-polarised): 3.6 min (90 atoms, 6 steps) and 7.2 min (89 atoms, 11 steps) on 16 vCPUs (AMD EPYC).", "r²SCAN single point, 5 runs (spin-polarised): from 20 s (18 atoms, 240 k-points) to 4.5 min (89 atoms, 48 k-points) on 16 vCPUs, summing to 13 min.", "r²SCAN single point (18 atoms, 90 k-points, spin-polarised): 34 s on 4 vCPUs (AMD EPYC).", "Together these used 6.9 vCPU-hours.", "Its runs, timed or not, include those on the perfect crystal, but not any shared ones behind its element's energy."]}}